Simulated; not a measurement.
{"formula": "Mg2SiO4", "space_group": "Cmc2_1", "property": "point defect", "of": {"defect": "Li on Mg's site", "site": ["Mg", "4a", 0, 0.3613, 0.169]}, "method": {"name": "HSE06 supercell at one k-point, with the atoms held where r²SCAN left them after a search in PBEsol, and corrected for its size", "program": "VASP 6.6.1, with our DFT code for the band gap and the permittivities, and pydefect 0.10.1 for the correction", "known_error": "Only two deep acceptors' levels were checked, which were 0.06 and 0.13 eV deeper than measured; it binds localised holes less deeply than our study in r²SCAN, by up to 2 eV in the widest gaps."}, "notes": ["Charges from +1 to −1 were calculated, in a supercell of 112 atoms whose images lie 10.9 Å apart. There, at one mean-value k-point, away from Γ, VASP relaxed eleven defect structures with PBEsol, and then, with r²SCAN, the best at each charge that the defect held. A relaxation stops, often at its first step in the second functional, once it is predicted to gain under 4 meV more in the first or 8 meV in the second, and that gain is counted. One that runs out of steps may have up to 50 meV left. The size correction (after Kumagai and Oba) uses a static permittivity of 10.6 to 18.4 by axis. Of two sites it is on the one that is lowest at a charge of −1, by 0.21 eV in PBEsol. Its other charges were started only there, and on another site its levels may differ.", "Only the nearest neighbours are listed, so longer bonds may be left out.", "The remaining notes are on the crystal's structure and ground state.", "The gap in r²SCAN is typically 20 to 30% too narrow, by our tests."], "caution": "Some of these results are doubtful; see the notes after them.", "structure": {"cell": {"a": 2.765, "b": 9.376, "c": 9.366}, "sites": [["Mg", "4a", 0, 0.1091, 0], ["Mg", "4a", 0, 0.3613, 0.169], ["Si", "4a", 0, 0.373, 0.8143], ["O", "4a", 0, 0.0061, 0.253], ["O", "4a", 0, 0.2477, 0.361], ["O", "4a", 0, 0.2946, 0.642], ["O", "4a", 0, 0.4548, 0.9776]], "relaxed_in": "r²SCAN", "starting_structure": "a calculated one from the Materials Project"}, "values": {"host_band_gap_eV": 6.74, "stable_charges": [0, -1], "further_charges_may_be_stable": true, "transition_levels": [{"charges": "0/-1", "above_valence_band_eV": 0.64, "below_conduction_band_eV": 6.11}]}, "ground_state": {"method": "r²SCAN", "program": "our DFT code", "energy_above_hull_meV_per_atom": 208, "magnetic_order": "none"}, "notes_on_the_results": {"notes": ["VASP then ran HSE06 on two of the defect's structures and on the perfect cell, with the atoms held. Those are the states that were stable in r²SCAN or might become so, and the hybrid hasn't tested any other charge. The valence-band top is the perfect cell's highest level, moved by r²SCAN's step from its k-point to the true top, and the gap of 6.7 eV is HSE06's by our DFT code.", "As the Fermi level rises through the gap, the defect's charge goes from 0 to −1. (0/−1) lies 0.64 eV above the valence-band top and 6.11 eV below the conduction-band bottom. No positive state was found to be stable in the gap (but no starting structure put a second hole into the first one's distortion).", "Counting from the valence-band top, the study from r²SCAN's energies, in the same gap, has (0/−1) at 1.50 eV. That study's energy at a charge of 0 isn't plain r²SCAN's, whose self-interaction tends to spread a carrier. The trapped hole's energy is taken from its orbital, as calculated in the same structure without that carrier.", "At a charge of −1, it has 6 O at 2.00 to 2.16 Å, where Mg had 6 O at 2.00 to 2.09 Å. At a charge of 0, with one unpaired electron and 71% of the atoms' spin on one O, it has 6 O at 1.98 to 2.15 Å, where Mg had 6 O at 2.00 to 2.09 Å.", "With self-interaction taken out, the study in r²SCAN traps a hole 1.50 eV from the valence-band top, at a charge of 0. Methods can differ by half an eV or more on such a carrier, even on one structure.", "HSE06 often makes so wide a gap too narrow, by a few tenths of an eV or, in the widest, by over 2 eV, so levels may lie further from one edge or both than is given, and one just inside the true gap may be missed.", "The remaining notes are on the crystal's structure and ground state.", "The crystal lies 208 meV per atom above another structure of this formula, a measured one (COD 9014297) in space group Pnma."]}, "run_times": {"this_property": ["Our DFT code, r²SCAN single point (14 atoms, 80 k-points): 11 s on 4 vCPUs (AMD EPYC).", "Our DFT code, HSE06 single point with band energies (14 atoms, 40 k-points, bands at 1 k-point): 22 s on 16 vCPUs (AMD EPYC).", "Our DFT code, r²SCAN single point with band energies (14 atoms, 225 k-points, bands at 4 k-points): 17 s on 4 vCPUs (AMD EPYC).", "Our DFT code, r²SCAN DFPT Γ-point phonons, permittivity and Born charges with their ground state (14 atoms, 80 k-points, further k-points of its own for the field's response): 29 s on 16 vCPUs (AMD EPYC).", "pydefect, finite-size charge corrections, 19 runs: 1 to 3 s each on 4 vCPUs (AMD EPYC), summing to 43 s.", "Its runs, timed or not, include those on the perfect crystal, and the semilocal search for the defect's structures."]}}